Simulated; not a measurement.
{"series": "A metal's adatom takes a ligand from the terrace and desorbs (the metal and its face: Re on Re(0001); the element that it takes: Br; the atoms of that element that it already has: 1; its other ligands, which are O atoms: 0)", "what_changes": "the atoms of that element on the cell's terrace", "about": "These values are gathered from the members' own records, and the series may have further members that aren't given here. A pair of members is compared in the methods that have both. The methods disagree on it if two put it in opposite orders, each by more than any stated margin, and it's otherwise too close to tell if one is within that margin. Signs are counted likewise. A percentage is null where the mean size is within the margin. Agreement between methods doesn't show that they're right.", "quantities": [{"quantity": "the barrier to the ligand's uptake, from the lowest earlier minimum, in eV", "methods_and_checks": ["Plane-wave PAW DFT on slabs in the DFT code, with no zero-point terms. A learned potential proposed the structures, r²SCAN+rVV10 converged them, and any other method is a single point on those. This sort of step hasn't been checked against measurements. In a related check of 14 measured bonds of H, O, Cl and I atoms to metals, r²SCAN+rVV10 overbound by a mean 12% (28% in the four with a halogen), where RPBE erred by 5%. RPBE has no dispersion term, so can put a state that dispersion binds, as it does a large adsorbed molecule, far too high. The methods' agreement is therefore also counted without it. Each member's path starts from just one arrangement. So a difference of several tenths of an eV, or as much as a barrier itself, may only reflect the side from which the ligand comes, or a missed path."], "members": [{"member": "1", "note": "Its own record lists a doubt. The barrier counts from before a move of 2.3 Å to the path's start, whose own saddle wasn't located. ", "r²SCAN+rVV10": 0.79, "rev-vdW-DF2": 0.7, "RPBE": 0.92}, {"member": "4", "note": "Its own record lists a doubt. The barrier counts from before a move of 2.6 Å to the path's start, whose own saddle wasn't located. Its path ends 0.50 eV above the lowest adsorbed product found. ", "r²SCAN+rVV10": 0.46, "rev-vdW-DF2": 0.4, "RPBE": 0.39}], "agreement": {"margin": 0.03, "all methods but RPBE": {"on_each_member's_sign": {"agree": 2, "disagree": 0}, "on_each_pair's_order": {"agree": 1, "disagree": 0}}, "all methods": {"on_each_member's_sign": {"agree": 2, "disagree": 0}, "on_each_pair's_order": {"agree": 1, "disagree": 0}}, "rev-vdW-DF2 against r²SCAN+rVV10": {"on_each_member's_sign": {"agree": 2, "disagree": 0}, "on_each_pair's_order": {"agree": 1, "disagree": 0}, "mean_difference": -0.075, "mean_absolute_difference_as_percent_of_the_mean_size": 12.0, "mean_absolute_difference_in_changes_between_members_as_percent_of_their_mean_size": 9.1}, "RPBE against r²SCAN+rVV10": {"on_each_member's_sign": {"agree": 2, "disagree": 0}, "on_each_pair's_order": {"agree": 1, "disagree": 0}, "mean_difference": 0.03, "mean_absolute_difference_as_percent_of_the_mean_size": 16.0, "mean_absolute_difference_in_changes_between_members_as_percent_of_their_mean_size": 60.6}}}, {"quantity": "the reaction energy of the ligand's uptake, to the lowest adsorbed product found, in eV", "methods_and_checks": ["Plane-wave PAW DFT on slabs in the DFT code, with no zero-point terms. A learned potential proposed the structures, r²SCAN+rVV10 converged them, and any other method is a single point on those. This sort of step hasn't been checked against measurements. In a related check of 14 measured bonds of H, O, Cl and I atoms to metals, r²SCAN+rVV10 overbound by a mean 12% (28% in the four with a halogen), where RPBE erred by 5%. RPBE has no dispersion term, so can put a state that dispersion binds, as it does a large adsorbed molecule, far too high. The methods' agreement is therefore also counted without it."], "members": [{"member": "1", "note": "Its own record lists a doubt.", "r²SCAN+rVV10": 0.26, "rev-vdW-DF2": 0.2, "RPBE": 0.33}, {"member": "4", "note": "Its own record lists a doubt.", "r²SCAN+rVV10": -0.08, "rev-vdW-DF2": -0.09, "RPBE": 0.07}], "agreement": {"margin": 0.03, "all methods but RPBE": {"on_each_member's_sign": {"agree": 2, "disagree": 0}, "on_each_pair's_order": {"agree": 1, "disagree": 0}}, "all methods": {"on_each_member's_sign": {"agree": 1, "disagree": 1}, "on_each_pair's_order": {"agree": 1, "disagree": 0}}, "rev-vdW-DF2 against r²SCAN+rVV10": {"on_each_member's_sign": {"agree": 2, "disagree": 0}, "on_each_pair's_order": {"agree": 1, "disagree": 0}, "mean_difference": -0.035, "mean_absolute_difference_as_percent_of_the_mean_size": 20.6, "mean_absolute_difference_in_changes_between_members_as_percent_of_their_mean_size": 14.7}, "RPBE against r²SCAN+rVV10": {"on_each_member's_sign": {"agree": 1, "disagree": 1}, "on_each_pair's_order": {"agree": 1, "disagree": 0}, "mean_difference": 0.11, "mean_absolute_difference_as_percent_of_the_mean_size": 64.7, "mean_absolute_difference_in_changes_between_members_as_percent_of_their_mean_size": 23.5}}}, {"quantity": "the desorption energy of the lowest adsorbed product found, in eV", "methods_and_checks": ["Plane-wave PAW DFT on slabs in the DFT code, with no zero-point terms. A learned potential proposed the structures, r²SCAN+rVV10 converged them, and any other method is a single point on those. This sort of step hasn't been checked against measurements. In a related check of 14 measured bonds of H, O, Cl and I atoms to metals, r²SCAN+rVV10 overbound by a mean 12% (28% in the four with a halogen), where RPBE erred by 5%. RPBE has no dispersion term, so can put a state that dispersion binds, as it does a large adsorbed molecule, far too high. The methods' agreement is therefore also counted without it."], "members": [{"member": "1", "note": "Its own record lists a doubt.", "r²SCAN+rVV10": 6.07, "rev-vdW-DF2": 6.32, "RPBE": 4.59}, {"member": "4", "note": "Its own record lists a doubt.", "r²SCAN+rVV10": 6.14, "rev-vdW-DF2": 6.45, "RPBE": 4.54}], "agreement": {"margin": 0.03, "all methods but RPBE": {"on_each_member's_sign": {"agree": 2, "disagree": 0}, "on_each_pair's_order": {"agree": 1, "disagree": 0}}, "all methods": {"on_each_member's_sign": {"agree": 2, "disagree": 0}, "on_each_pair's_order": {"agree": 0, "disagree": 1}}, "rev-vdW-DF2 against r²SCAN+rVV10": {"on_each_member's_sign": {"agree": 2, "disagree": 0}, "on_each_pair's_order": {"agree": 1, "disagree": 0}, "mean_difference": 0.28, "mean_absolute_difference_as_percent_of_the_mean_size": 4.6, "mean_absolute_difference_in_changes_between_members_as_percent_of_their_mean_size": 85.7}, "RPBE against r²SCAN+rVV10": {"on_each_member's_sign": {"agree": 2, "disagree": 0}, "on_each_pair's_order": {"agree": 0, "disagree": 1}, "mean_difference": -1.54, "mean_absolute_difference_as_percent_of_the_mean_size": 25.2, "mean_absolute_difference_in_changes_between_members_as_percent_of_their_mean_size": 171.4}}}, {"quantity": "the reaction energy, to the product in the gas, in eV", "methods_and_checks": ["Plane-wave PAW DFT on slabs in the DFT code, with no zero-point terms. A learned potential proposed the structures, r²SCAN+rVV10 converged them, and any other method is a single point on those. This sort of step hasn't been checked against measurements. In a related check of 14 measured bonds of H, O, Cl and I atoms to metals, r²SCAN+rVV10 overbound by a mean 12% (28% in the four with a halogen), where RPBE erred by 5%. RPBE has no dispersion term, so can put a state that dispersion binds, as it does a large adsorbed molecule, far too high. The methods' agreement is therefore also counted without it."], "members": [{"member": "1", "note": "Its own record lists a doubt.", "r²SCAN+rVV10": 6.33, "rev-vdW-DF2": 6.52, "RPBE": 4.92}, {"member": "4", "note": "Its own record lists a doubt.", "r²SCAN+rVV10": 6.06, "rev-vdW-DF2": 6.36, "RPBE": 4.61}], "agreement": {"margin": 0.03, "all methods but RPBE": {"on_each_member's_sign": {"agree": 2, "disagree": 0}, "on_each_pair's_order": {"agree": 1, "disagree": 0}}, "all methods": {"on_each_member's_sign": {"agree": 2, "disagree": 0}, "on_each_pair's_order": {"agree": 1, "disagree": 0}}, "rev-vdW-DF2 against r²SCAN+rVV10": {"on_each_member's_sign": {"agree": 2, "disagree": 0}, "on_each_pair's_order": {"agree": 1, "disagree": 0}, "mean_difference": 0.245, "mean_absolute_difference_as_percent_of_the_mean_size": 4.0, "mean_absolute_difference_in_changes_between_members_as_percent_of_their_mean_size": 40.7}, "RPBE against r²SCAN+rVV10": {"on_each_member's_sign": {"agree": 2, "disagree": 0}, "on_each_pair's_order": {"agree": 1, "disagree": 0}, "mean_difference": -1.43, "mean_absolute_difference_as_percent_of_the_mean_size": 23.1, "mean_absolute_difference_in_changes_between_members_as_percent_of_their_mean_size": 14.8}}}]}